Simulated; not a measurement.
{"formula": "Ra3MnN3", "space_group": "P6_3/m", "property": "relaxed structure and formation energy", "method": {"name": "r²SCAN+rVV10", "program": "dft", "known_error": "On compounds with a large volume per atom in our tests, it missed measured formation enthalpies by 0.06 eV per atom and volumes by 1.7% on average."}, "notes": ["DFT took every step of the relaxation. No distortion of lower symmetry was looked for, except any that an order of spins or orbitals brings, so the crystal may be unstable against one.", "The values with spin–orbit coupling rest on a further run, with no atom moved and the spins started along c. All the others leave it out.", "The hull is built from a list of measured and predicted phases of these elements, in the same method. Most of those were relaxed by a learned potential and then loosely by DFT, which in a few left the potential's cell as it was.", "In our tests the cohesive energies of 22 transition metals missed by 0.4 eV per atom on average, and a compound carries its elements' errors in proportion.", "The states at the Fermi level are averaged over about 0.1 eV.", "Rough estimates, from structures that learned potentials relaxed, put some other structures of this formula higher, and DFT didn't calculate them.", "Nearly all the compounds of Ra from which the hull is built are copies of like elements' compounds, so a missing competing phase is likelier than usual.", "Radium has no stable isotope, so this crystal is radioactive.", "r²SCAN+rVV10 can give a metal moments that are too large, or that the real one lacks, and can choose the wrong order."], "caution": "Some of these results are doubtful; see the notes after them.", "structure": {"cell": {"a": 8.346, "c": 5.633}, "sites": [["Ra", "6h", 0.3622, 0.0863, 0.25], ["Mn", "2c", "1/3", "2/3", 0.25], ["N", "6h", 0.1361, 0.6811, 0.25]], "relaxed_in": "r²SCAN+rVV10", "before_relaxation": {"source": "a guess, made by putting other elements into another crystal's structure, with its cell estimated from like compounds, by learned potentials and a fit to DFT's volumes", "space_group": "P6_3/m", "cell": {"a": 8.626, "c": 5.649}, "sites": [["Ra", "6h", 0.3628, 0.0828, 0.25], ["Mn", "2c", "1/3", "2/3", 0.25], ["N", "6h", 0.131, 0.6813, 0.25]]}}, "values": {"formation_energy_eV_per_atom": -0.73, "energy_above_hull_meV_per_atom": 0, "cohesive_energy_eV_per_atom": 4.0, "band_gap_eV": 0.0, "states_at_fermi_level_per_eV_per_atom": 0.27, "unenhanced_sommerfeld_coefficient_mJ_per_K2_per_mol_of_atoms": 0.64, "density_g_per_cm3": 7.57, "volume_Å3_per_atom": 24.27, "magnetic_order": "antiferromagnetic", "kind_of_order_is_decided_in_this_method": true, "net_moment_μB_per_formula_unit": 0.0, "formation_energy_with_spin_orbit_eV_per_atom": -0.734, "band_gap_with_spin_orbit_eV": 0.0, "states_at_fermi_level_with_spin_orbit_per_eV_per_atom": 0.27, "dimensions_of_bonding": 3, "is_polar": false, "nearest_neighbours_Å": {"Mn–N": 1.71, "Ra–N": 2.9}, "neighbours": {"Ra": "5 N at 2.90 to 3.27 Å", "Mn": "3 N at 1.71 Å [MnN₃ trigonal plane]", "N": "1 Mn at 1.71 Å and 5 Ra at 2.90 to 3.27 Å"}, "shortest_distances_of_other_pairs_Å": {"Ra–Mn": 3.39, "Ra–Ra": 3.93}, "lowest_mixture_of_other_formulas": [{"formula": "Ra5MnN5", "space_group": "C2/m", "share_of_atoms": 0.524, "formation_energy_eV_per_atom": -0.694, "structure_is_by_analogy": true}, {"formula": "RaMnN2", "space_group": "Cmce", "share_of_atoms": 0.381, "formation_energy_eV_per_atom": -0.794, "structure_is_by_analogy": true}, {"formula": "Ra", "share_of_atoms": 0.095}], "energy_above_that_mixture_meV_per_atom": -64}, "notes_on_the_results": {"notes": ["One compound that might be among its lowest competing phases, Ra₈Mn₃N₉ (structure by analogy, space group P2_1/c, with 80 atoms in its primitive cell), went uncalculated, so the energy above the hull may be too low.", "Through its 5 N, Ra shares edges with 6 Ra and 1 Mn, and corners with 8 Ra (Ra–N–Ra 81 to 179°) and 3 Mn. Through its 3 N, Mn shares edges with 3 Ra, and corners with 9 Ra.", "The formation energy is relative to bcc Ra, antiferromagnetic δ-Mn (lower in r²SCAN+rVV10 than its usual form) and N₂ molecules.", "The relaxed crystal is itself among the listed phases, one built by analogy with a form of Ba₃MnN₃.", "Its electrons could fill whole bands, but these overlap the next by at least 0.70 eV."]}, "run_times": {"relaxation_and_ground_state": ["r²SCAN+rVV10 single point, 4 runs (14 atoms): from 45 s (175 k-points, light settings) to 2.0 min (36 k-points, spin-polarised) on 4 vCPUs (Intel Xeon), summing to 5.8 min.", "r²SCAN+rVV10 single point, 19 runs (spin-polarised): from 24 s (14 atoms, 175 k-points, light settings) to 7.3 min (14 atoms, 324 k-points) on 16 vCPUs, summing to 34 min.", "r²SCAN+rVV10 relaxation, 8 runs (14 atoms, spin-polarised): from 2.8 min (288 k-points, 4 steps) to 11 min (120 k-points, 9 steps) on 16 vCPUs, summing to 53 min.", "r²SCAN+rVV10 single point with band energies (14 atoms, 324 k-points, bands at 96 k-points, spin-polarised): 5.6 min on 16 vCPUs (Intel Xeon).", "r²SCAN+rVV10 single point with density of states (14 atoms, 80 k-points, 640-point k-mesh for the density of states, spin-polarised): 2.0 min on 16 vCPUs (Intel Xeon).", "r²SCAN+rVV10+SOC single point with density of states (14 atoms, 80 k-points, 640-point k-mesh for the density of states): 20 min on 16 vCPUs (Intel Xeon).", "Together these used 31 vCPU-hours."]}}